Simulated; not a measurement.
{"material": "amorphous SiO₂/largely crystalline HfO₂ with an oxide layer of 75% Ba and 25% Sr", "family": "dipole layers between amorphous silica and largely crystalline hafnia", "design": {"dopant": "Sr", "codopant": "Ba", "share": 75}, "added_cations_1e14_per_cm2": {"Ba": 5.44, "Sr": 1.81}, "method": "Learned potentials made this structure. NEP89 quenched the two films, and PET-MAD relaxed them, and then, with every mass set to 25 u, melted the middle of the stack at 5000 K, held it at 3200 K for 4.5 ps, cooled it to 1400 K in 9 ps and then to 100 K, and relaxed it. r²SCAN at 500 eV (PAW, Γ point, dipole correction) then relaxed it for up to 12 steps, towards 0.12 eV/Å. Atoms tagged 0 stayed where the potentials put them, and those tagged 2 moved as one body. The undoped stacks' and crystalline oxides' values were calculated beforehand in the DFT code, with the same PAW files. A threshold shift is the vacuum step of a blank, which is the same stack with a layer of HfO₂, less this stack's.", "check_against_measurements": "This method missed its check: for six elements, differences between mean shifts were 0.32 V off, where 0.25 was allowed and predicting no change gives 0.44. That supports a large change's direction, and not its size. The other quantities are unchecked. No measured shift was compared for Ba. Measured with Sr alone, in other stacks: the most negative of five caps of unknown dose (Kirsch et al., Applied Physics Letters, 2008), whose shifts were 0.25 to 0.6 V in size (Sivasubramani et al., VLSI Symposium 2007).", "limits": "There is no silicon channel, gate metal or fixed charge, and the layer was put at the interface by hand. The potentials have no explicit long-range electrostatics. PET-MAD's energies favour large dipoles more than r²SCAN's do, so it probably exaggerates differences between layers. The slab's free faces can set its gap. The melt's height is fixed by an assumed volume for each oxide, which the added thickness mostly repeats.", "note": "This is one small glass. Its step scatters from glass to glass by 0.6 to 1.2 V, depending on the layer, so only the mean of many is a prediction. A state's shares are as the DFT code divides it among the atoms, and another division would give other shares.", "zero_of_the_shifts": "The blank only adds HfO₂ to HfO₂, which should shift nothing, yet its vacuum step lies 0.26 ± 0.05 V from that of the stack with no layer, for an unknown cause. So the zero of these shifts is unsure by about that much, and those from the blank were mostly more negative than the measured ones.", "threshold_shift_of_all_cells_V": {"mean": -1.369, "standard_error": 0.078, "cells": 128, "mean_from_the_stack_with_no_layer": -1.104}, "r2SCAN": {"vacuum_step_hafnia_less_silica_eV": -0.398, "slab_gap_eV": 3.472, "highest_filled_state_shares": {"Si": 0.0, "O": 0.84, "Hf": 0.0, "Ba": 0.14, "Sr": 0.01}, "lowest_empty_state_shares": {"Si": 0.09, "O": 0.62, "Hf": 0.11, "Ba": 0.17, "Sr": 0.02}, "threshold_shift_V": -0.564, "largest_force_left_eV_per_angstrom": 0.098, "dopants": {"Ba": {"effective_coordination_number": 4.94, "oxygen_bond_angstrom": 2.638, "share_of_its_oxygens_on_Si": 0.57, "share_of_its_oxygens_on_Hf": 0.43}, "Sr": {"effective_coordination_number": 4.82, "oxygen_bond_angstrom": 2.48, "share_of_its_oxygens_on_Si": 0.64, "share_of_its_oxygens_on_Hf": 0.36}}, "Si_O_Si_bridges": 43, "oxygens_on_one_Si": 10, "O_O_bonds": 0}, "structure_from_the_learned_potentials": {"cell_angstrom": [10.5, 10.5, 29.0], "elements": "Si O Si O O Si Si O Si O O O O Si O Si O O O O Si O Si O O Si Si Si O O O O Si O O Si O O O Si O O O Si O Si O O O O O O O Si Si O O O O O O O Si Si Si O Si O O Si O O Hf Hf Hf Hf Hf O O O Hf Hf O Hf Hf O O O O O O Hf O O O O O O Hf Hf O Hf O O O O O O Hf O O O Hf O Hf O Hf Hf O O O O O Hf O Hf O O O O O Hf Hf O Hf Hf O O O O O O O O Ba Sr O Ba Ba O O Sr O O O Ba O O Ba Ba", "tags": "1111001010010000000001011110000101010010101000101011001100011111111100112221222221112211211212121111121211121212221211212212121212211221211121221111111111111111", "positions_angstrom": [[7.174, 4.765, 8.913], [5.249, 2.358, 11.714], [2.539, 1.845, 10.494], [3.565, 7.632, 11.523], [0.617, 8.298, 5.554], [5.634, 7.336, 8.234], [5.573, 3.948, 11.434], [6.863, 6.361, 8.684], [9.641, 8.115, 16.205], [8.092, 10.269, 7.63], [0.619, 5.64, 5.689], [4.96, 8.057, 9.489], [3.835, 1.949, 5.063], [0.667, 4.243, 6.52], [4.625, 6.351, 7.408], [8.202, 0.136, 6.036], [4.425, 3.103, 7.305], [7.179, 9.641, 5.224], [0.771, 4.534, 8.118], [8.822, 2.155, 8.264], [4.677, 1.736, 8.143], [6.021, 4.088, 9.827], [8.435, 2.931, 6.897], [2.521, 9.24, 9.683], [6.649, 4.545, 12.44], [3.018, 6.014, 11.424], [4.653, 0.869, 12.156], [1.352, 7.004, 6.15], [7.817, 1.752, 5.913], [5.42, 7.312, 5.062], [9.778, 3.491, 6.197], [10.292, 6.869, 15.374], [3.579, 0.453, 5.706], [10.101, 1.542, 11.638], [2.006, 3.444, 6.087], [3.894, 8.827, 10.456], [9.753, 10.49, 5.555], [1.272, 7.04, 7.783], [4.265, 4.973, 11.584], [5.799, 8.831, 5.628], [4.834, 9.985, 11.146], [2.869, 7.014, 5.601], [3.027, 1.008, 11.824], [7.788, 0.97, 8.678], [6.238, 1.427, 8.467], [0.658, 9.84, 6.051], [8.513, 4.786, 9.792], [2.009, 0.063, 5.497], [0.094, 6.247, 10.029], [0.725, 9.852, 7.66], [8.087, 0.515, 10.18], [9.026, 2.927, 18.641], [3.978, 0.544, 7.284], [3.627, 3.347, 5.909], [9.489, 5.439, 10.91], [1.499, 1.117, 9.475], [5.976, 8.555, 7.221], [4.214, 4.76, 5.31], [7.401, 4.099, 7.42], [9.98, 4.201, 11.824], [2.977, 7.6, 16.252], [3.837, 2.019, 9.52], [0.383, 2.892, 12.178], [1.216, 5.886, 8.94], [9.353, 0.189, 11.16], [1.708, 3.065, 11.174], [1.165, 10.07, 9.218], [8.966, 6.55, 11.932], [4.566, 9.791, 5.146], [4.319, 6.324, 5.806], [10.462, 9.744, 10.296], [2.56, 5.825, 9.842], [6.89, 4.326, 22.406], [9.478, 2.572, 23.505], [4.227, 9.575, 23.497], [2.783, 4.261, 18.238], [9.48, 9.572, 23.502], [8.331, 0.826, 23.93], [5.481, 6.073, 21.922], [2.759, 6.074, 22.117], [1.644, 4.325, 22.409], [5.182, 6.129, 19.816], [4.174, 7.954, 19.66], [0.14, 2.399, 19.722], [9.477, 6.071, 23.504], [5.521, 4.328, 23.881], [9.58, 0.536, 19.246], [1.031, 4.266, 20.155], [0.271, 7.827, 23.871], [6.629, 7.814, 20.302], [7.958, 1.014, 16.401], [1.644, 7.826, 22.401], [1.738, 9.604, 18.298], [8.329, 4.325, 23.933], [9.872, 9.424, 15.266], [0.27, 4.321, 23.878], [6.572, 6.249, 18.335], [1.392, 0.77, 20.293], [2.703, 7.687, 18.145], [2.894, 0.756, 18.749], [4.136, 0.824, 20.286], [6.893, 7.82, 22.402], [3.139, 4.137, 16.325], [2.756, 2.577, 22.121], [6.68, 0.92, 20.236], [3.919, 2.443, 18.23], [3.969, 5.963, 18.177], [0.232, 2.567, 21.923], [5.223, 2.61, 19.862], [8.011, 6.071, 22.111], [4.032, 4.302, 19.992], [5.478, 2.583, 21.921], [6.894, 0.825, 22.403], [2.756, 9.576, 22.109], [0.23, 9.412, 19.688], [5.52, 0.827, 23.87], [7.812, 1.018, 18.349], [5.438, 9.622, 19.744], [8.33, 7.818, 23.93], [9.406, 7.896, 20.162], [8.006, 2.577, 22.116], [3.08, 7.829, 23.928], [9.068, 5.75, 18.684], [4.227, 2.577, 23.507], [1.475, 7.75, 20.198], [1.641, 0.825, 22.403], [8.043, 7.794, 16.528], [3.08, 0.824, 23.928], [1.387, 2.354, 18.172], [0.229, 9.576, 21.917], [5.521, 7.826, 23.874], [8.037, 7.709, 18.651], [7.588, 4.385, 18.232], [3.08, 4.328, 23.938], [4.229, 6.076, 23.507], [0.184, 6.164, 19.778], [5.48, 9.571, 21.914], [7.106, 9.566, 18.466], [6.464, 2.582, 18.23], [6.621, 4.34, 20.184], [0.236, 6.07, 21.924], [4.362, 10.063, 18.058], [0.27, 0.82, 23.877], [8.003, 9.572, 22.12], [5.498, 6.852, 16.018], [1.88, 5.705, 15.079], [8.828, 9.816, 12.383], [6.583, 7.363, 11.731], [8.354, 5.28, 14.226], [0.553, 2.841, 13.766], [6.751, 7.565, 14.04], [7.442, 9.815, 14.48], [1.443, 5.995, 18.177], [1.965, 5.988, 12.617], [10.024, 8.369, 17.82], [0.331, 8.196, 12.848], [5.243, 0.567, 13.603], [7.086, 4.438, 16.332], [5.291, 2.522, 15.842], [10.5, 1.381, 15.819]]}, "structure_after_r2SCAN": {"cell_angstrom": [10.5, 10.5, 29.0], "elements": "Si O Si O O Si Si O Si O O O O Si O Si O O O O Si O Si O O Si Si Si O O O O Si O O Si O O O Si O O O Si O Si O O O O O O O Si Si O O O O O O O Si Si Si O Si O O Si O O Hf Hf Hf Hf Hf O O O Hf Hf O Hf Hf O O O O O O Hf O O O O O O Hf Hf O Hf O O O O O O Hf O O O Hf O Hf O Hf Hf O O O O O Hf O Hf O O O O O Hf Hf O Hf Hf O O O O O O O O Ba Sr O Ba Ba O O Sr O O O Ba O O Ba Ba", "tags": "1111001010010000000001011110000101010010101000101011001100011111111100112221222221112211211212121111121211121212221211212212121212211221211121221111111111111111", "positions_angstrom": [[7.196, 4.77, 8.892], [5.297, 2.243, 11.659], [2.555, 1.786, 10.481], [3.542, 7.523, 11.488], [0.617, 8.298, 5.554], [5.634, 7.336, 8.234], [5.629, 3.837, 11.391], [6.863, 6.361, 8.684], [9.839, 7.638, 15.852], [8.092, 10.269, 7.63], [0.619, 5.64, 5.689], [4.923, 8.003, 9.47], [3.835, 1.949, 5.063], [0.667, 4.243, 6.52], [4.625, 6.351, 7.408], [8.202, 0.136, 6.036], [4.425, 3.103, 7.305], [7.179, 9.641, 5.224], [0.771, 4.534, 8.118], [8.822, 2.155, 8.264], [4.677, 1.736, 8.143], [6.091, 4.022, 9.797], [8.435, 2.931, 6.897], [2.468, 9.139, 9.688], [6.695, 4.406, 12.404], [3.074, 5.887, 11.316], [4.679, 0.756, 12.072], [1.352, 7.004, 6.15], [7.817, 1.752, 5.913], [5.42, 7.312, 5.062], [9.778, 3.491, 6.197], [10.552, 6.5, 14.951], [3.579, 0.453, 5.706], [10.163, 1.386, 11.714], [2.006, 3.444, 6.087], [3.852, 8.734, 10.437], [9.753, 10.49, 5.555], [1.272, 7.04, 7.783], [4.325, 4.866, 11.514], [5.799, 8.831, 5.628], [4.796, 9.92, 11.036], [2.869, 7.014, 5.601], [3.045, 0.963, 11.816], [7.788, 0.97, 8.678], [6.238, 1.427, 8.467], [0.658, 9.84, 6.051], [8.582, 4.833, 9.669], [2.009, 0.063, 5.497], [0.208, 6.214, 10.057], [0.725, 9.852, 7.66], [8.104, 0.532, 10.184], [9.236, 2.274, 18.261], [3.978, 0.544, 7.284], [3.627, 3.347, 5.909], [9.551, 5.375, 10.838], [1.523, 1.048, 9.477], [5.976, 8.555, 7.221], [4.214, 4.76, 5.31], [7.401, 4.099, 7.42], [9.93, 4.036, 11.655], [3.152, 6.962, 15.848], [3.842, 2.007, 9.516], [0.389, 2.816, 12.109], [1.275, 5.866, 8.914], [9.343, 0.084, 11.161], [1.719, 3.005, 11.136], [1.15, 10.014, 9.215], [9.019, 6.435, 11.891], [4.566, 9.791, 5.146], [4.319, 6.324, 5.806], [10.424, 9.679, 10.24], [2.672, 5.749, 9.716], [7.093, 3.648, 21.975], [9.68, 1.894, 23.074], [4.43, 8.897, 23.066], [2.959, 3.622, 17.86], [9.682, 8.894, 23.071], [8.533, 0.148, 23.499], [5.684, 5.395, 21.49], [2.962, 5.396, 21.686], [1.846, 3.648, 21.978], [5.387, 5.487, 19.394], [4.38, 7.327, 19.208], [0.363, 1.725, 19.309], [9.679, 5.393, 23.073], [5.724, 3.65, 23.45], [9.795, -0.109, 18.858], [1.267, 3.598, 19.708], [0.473, 7.149, 23.44], [6.829, 7.141, 19.863], [8.129, 0.525, 16.091], [1.846, 7.148, 21.97], [1.961, 8.933, 17.894], [8.532, 3.648, 23.502], [9.997, 9.02, 15.019], [0.473, 3.643, 23.447], [6.746, 5.578, 17.883], [1.612, 0.111, 19.862], [2.876, 7.017, 17.73], [3.105, 0.093, 18.304], [4.327, 0.143, 19.855], [7.095, 7.142, 21.971], [3.344, 3.546, 15.948], [2.959, 1.899, 21.69], [6.873, 0.257, 19.831], [4.082, 1.817, 17.839], [4.13, 5.318, 17.799], [0.435, 1.89, 21.492], [5.39, 1.961, 19.462], [8.214, 5.393, 21.68], [4.229, 3.658, 19.59], [5.68, 1.905, 21.49], [7.096, 0.147, 21.972], [2.959, 8.898, 21.678], [0.435, 8.751, 19.273], [5.722, 0.149, 23.438], [8.009, 0.389, 18.028], [5.636, 8.969, 19.295], [8.533, 7.14, 23.499], [9.604, 7.216, 19.742], [8.209, 1.899, 21.685], [3.283, 7.151, 23.497], [9.264, 5.096, 18.252], [4.43, 1.899, 23.076], [1.673, 7.068, 19.761], [1.844, 0.147, 21.972], [8.28, 7.151, 16.109], [3.283, 0.146, 23.497], [1.556, 1.685, 17.72], [0.432, 8.898, 21.486], [5.724, 7.148, 23.443], [8.221, 7.038, 18.229], [7.791, 3.726, 17.857], [3.282, 3.65, 23.507], [4.431, 5.398, 23.076], [0.374, 5.501, 19.355], [5.682, 8.893, 21.483], [7.333, 8.922, 18.048], [6.646, 1.946, 17.874], [6.82, 3.695, 19.783], [0.439, 5.392, 21.493], [4.62, 9.478, 17.599], [0.473, 0.142, 23.446], [8.206, 8.894, 21.689], [5.507, 5.985, 15.531], [1.918, 5.043, 14.75], [8.808, 9.647, 12.318], [6.668, 7.29, 11.598], [8.565, 4.956, 14.067], [0.571, 2.903, 13.694], [6.619, 7.287, 13.849], [7.47, 9.371, 14.435], [1.591, 5.33, 17.714], [1.957, 5.744, 12.42], [10.216, 7.785, 17.459], [0.481, 7.983, 12.708], [5.261, 0.338, 13.478], [7.356, 3.745, 15.956], [5.458, 1.963, 15.528], [10.564, 1.027, 15.52]]}, "run_times": ["melt and quench of 2 cells with the learned potential PET-MAD, 64 runs (160 atoms): 3,698 to 8,943 s each on 4 vCPUs (AMD EPYC, Intel Xeon).", "r²SCAN relaxation, 128 runs (160 atoms): 133 to 767 s each on 16 vCPUs (AMD EPYC, Intel Xeon).", "HSE06 single point, 4 runs (160 atoms): 456 to 1,087 s each on 16 vCPUs (AMD EPYC, Intel Xeon)."]}